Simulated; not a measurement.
{"formula": "MnGeO3", "space_group": "Pbca", "property": "sound speeds, the Debye temperature, and rough estimates of the thermal conductivity", "method": {"name": "Christoffel's equation for sound, starting from the crystal as relaxed in LAK", "program": "VASP 6.6.1", "in_general": "The elastic constants, from strained cells in the ground state's own method, give the speeds and the Debye temperature. Cahill's model gives the conductivity of a glass, and Slack's formula a rough one for the crystal, with no scattering calculated and the anharmonicity guessed from Poisson's ratio. In our test on 51 measured crystals, with r²SCAN's elastic constants, Slack's was typically off by a factor of 2.6, either way. The ground state's own program gives the stresses. Our own scripts fit the elastic constants to them, and apply the published formulas."}, "values": {"longitudinal_sound_speed_of_a_polycrystal_in_km/s": null, "shear_sound_speed_of_a_polycrystal_in_km/s": null, "Debye_mean_of_the_sound_speeds_in_km/s": null, "highest_sound_speed_in_any_direction_in_km/s": null, "lowest_sound_speed_in_any_direction_in_km/s": null, "acoustic_impedance_of_a_polycrystal_in_MRayl": null, "Debye_temperature_from_the_elastic_constants_in_K": null, "least_lattice_thermal_conductivity_at_300_K_by_Cahill's_model_in_W/(m_K)": null, "lattice_thermal_conductivity_at_300_K_by_Slack's_formula_in_W/(m_K)": null}, "structure": {"cell": {"a": 5.532, "b": 19.416, "c": 9.36}, "sites": [["Mn", "8c", 0.1356, 0.1235, 0.1523], ["Mn", "8c", 0.1449, 0.1225, 0.5143], ["Ge", "8c", 0.0419, 0.729, 0.6578], ["Ge", "8c", 0.2017, 0.0275, 0.8366], ["O", "8c", 0.03, 0.6808, 0.161], ["O", "8c", 0.0506, 0.689, 0.4916], ["O", "8c", 0.1099, 0.5547, 0.6876], ["O", "8c", 0.1797, 0.5693, 0.9847], ["O", "8c", 0.1749, 0.1938, 0.7217], ["O", "8c", 0.1984, 0.5631, 0.3394]], "relaxed_in": "LAK", "starting_structure": "a calculated one from the Materials Project"}, "notes_on_the_results": {"notes": ["Sound, from the elastic constants by VASP's LAK: not settled, since a strained cell's calculation failed."]}, "run_times": {"this_calculation": ["The learned potential PET-OMat, finite-difference Hessian to precondition DFT's relaxation (80 atoms): 34 s on 4 vCPUs (AMD EPYC).", "VASP, LAK relaxation in a fixed cell for the elastic constants, unfinished (80 atoms, 24 k-points, spin-polarised): 10 h on 32 vCPUs (AMD EPYC).", "Together these used 320 vCPU-hours."]}}